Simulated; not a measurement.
{"formula": "Ca2CrMoO6", "space_group": "P2_1/c", "property": "electric field gradients and quadrupole couplings", "method": {"name": "r²SCAN+U (U = 1 eV on Cr and 2.7 eV on Mo)", "program": "dft", "known_error": "In our tests on 74 crystals, none a known magnet or with a U, 83 quadrupole couplings lay typically 10% from the measured ones, but small ones can be far off, and in four salts with nearly degenerate d orbitals Fe's Mössbauer splittings were mostly 1.6 to 3 times too large."}, "notes": ["The gradients are for atoms at rest. Vzz is the tensor's principal value of largest size. A coupling is the size of eQVzz/h, for the isotope's tabulated quadrupole moment Q (Stone, IAEA, INDC(NDS)-0833, 2021). A site's number counts its element's sites in the structure's order.", "The gradients are those of the magnetic state, whose order, uneven filling of the orbitals or slight distortion can give a site a gradient or an asymmetry that the structure's symmetry forbids. Where it makes a site's atoms differ, the largest is given. An NQR line leaves out the hyperfine field of that order, which would split it.", "The remaining notes are on the crystal's structure and ground state.", "The gap in r²SCAN+U may be too narrow, but a U on Mo or W can also open a gap in a crystal that is really a metal.", "r²SCAN+U can choose the wrong magnetic order, or give one to a crystal that really has none."], "caution": "Some of these results are doubtful; see the notes after them.", "structure": {"cell": {"a": 5.396, "b": 5.543, "c": 9.267, "beta": 125.45}, "sites": [["Ca", "4e", 0.2342, 0.0482, 0.7493], ["Cr", "2a", 0, 0, 0], ["Mo", "2d", 0.5, 0, 0.5], ["O", "4e", 0.16, 0.2082, 0.4565], ["O", "4e", 0.2485, 0.7067, 0.4556], ["O", "4e", 0.3369, 0.0205, 0.2547]], "relaxed_in": "r²SCAN+U (U = 1 eV on Cr and 2.7 eV on Mo)", "starting_structure": "a calculated one from the Alexandria database"}, "values": {"sites": {"Ca": {"Vzz_1e21_V_per_m2": 1.87, "asymmetry": 0.81, "isotope": "43Ca", "quadrupole_coupling_size_MHz": 1.84, "highest_NQR_line_MHz": 0.367}, "Cr": {"Vzz_1e21_V_per_m2": 1.55, "asymmetry": 0.08, "isotope": "53Cr", "quadrupole_coupling_size_MHz": 5.61, "highest_NQR_line_MHz": 2.81}, "Mo": {"Vzz_1e21_V_per_m2": 7.84, "asymmetry": 0.23, "isotope": "95Mo", "quadrupole_coupling_size_MHz": 4.17, "highest_NQR_line_MHz": 1.24}, "O1": {"Vzz_1e21_V_per_m2": 5.15, "asymmetry": 0.81, "Vzz_axis": "at 14° to its shortest bond (to Cr)", "isotope": "17O", "quadrupole_coupling_size_MHz": 3.19, "highest_NQR_line_MHz": 0.87}, "O2": {"Vzz_1e21_V_per_m2": 5.32, "asymmetry": 0.52, "Vzz_axis": "at 12° to its shortest bond (to Cr)", "isotope": "17O", "quadrupole_coupling_size_MHz": 3.29, "highest_NQR_line_MHz": 0.942}, "O3": {"Vzz_1e21_V_per_m2": 2.93, "asymmetry": 0.29, "Vzz_axis": "towards a neighbouring Cr", "isotope": "17O", "quadrupole_coupling_size_MHz": 1.81, "highest_NQR_line_MHz": 0.536}}}, "ground_state": {"method": "r²SCAN+U", "program": "dft", "energy_above_hull_meV_per_atom": 4, "magnetic_order": "antiferromagnetic"}, "notes_on_the_results": {"notes": ["By Löwdin's projections, O1's p orbital along the axis of Vzz holds 1.59 electrons, and the two across it 1.72 each on average; O2's p orbital along the axis of Vzz holds 1.59 electrons, and the two across it 1.72 each on average; O3's p orbital along the axis of Vzz holds 1.61 electrons, and the two across it 1.68 each on average. These counts move charge from anions to cations, so they compare only between sites with like neighbours, and to about 0.03 electron. In our tests an imbalance of under 0.2 electron followed the gradient poorly.", "Where the asymmetry is near 1, Vzz's sign and axis say little.", "The remaining notes are on the crystal's structure and ground state.", "Against the structure on which the magnetic orders were first compared, the change to the lowest one's structure strains the crystal by up to 2.0% and shifts atoms by up to 0.07 Å.", "The electrons with a U may settle in several states, and this is the lowest that a search found in this cell.", "The search for the ground state also went on from the structure and moments of another calculation of this crystal, which had ended lower than its usual starts, and whose times aren't counted here. That calculation began from its own structure, in space group P2_1/c, which may have been a measured one."]}, "run_times": {"this_property": ["r²SCAN+U single point with electric field gradients (20 atoms, 200 k-points, spin-polarised): 66 s on 16 vCPUs (Intel Xeon).", "r²SCAN+U single point (20 atoms, 200 k-points, spin-polarised): 90 s on 16 vCPUs (Intel Xeon).", "Together these used 42 vCPU-minutes."]}}